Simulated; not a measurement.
{"formula": "SrZn2AlSi", "space_group": "Imm2", "property": "relaxed structure and formation energy", "method": {"name": "r²SCAN", "program": "dft", "known_error": "On alloys and other crystals with few anions or none in our tests, it missed measured formation enthalpies by 0.05 eV per atom and volumes by 1.5% on average. Its competing phases and elements may have used any of our builds. Put on one zero, their energies agreed within 0.13 meV per atom in nine of ten, but about one magnetic run in fifty ended in another state."}, "notes": ["A learned potential took the relaxation's first steps, and DFT finished it. No distortion of lower symmetry was looked for, except any that an order of spins or orbitals brings, so the crystal may be unstable against one.", "The hull is built from a list of measured and predicted phases of these elements, in the same method. Most of those were relaxed by a learned potential and then loosely by DFT, which in a few left the potential's cell as it was.", "The states at the Fermi level are averaged over about 0.1 eV.", "A label such as Zn1 counts that element's sites, in the structure's order.", "The formation energy is relative to fcc Sr (ferromagnetic in r²SCAN, unlike the real metal; the moments lower that metal by about 8 meV per Sr atom), hcp Zn, fcc Al and diamond Si.", "Our list of phases has no other structure of this formula, so none was compared."], "structure": {"cell": {"a": 4.177, "b": 4.25, "c": 11.011}, "sites": [["Sr", "2a", 0, 0, 0], ["Zn", "2a", 0, 0, 0.384], ["Zn", "2b", 0, 0.5, 0.7481], ["Al", "2b", 0, 0.5, 0.2494], ["Si", "2a", 0, 0, 0.611]], "relaxed_in": "r²SCAN", "before_relaxation": {"source": "a calculated one from the Alexandria database", "space_group": "Imm2", "cell": {"a": 4.223, "b": 4.278, "c": 11.038}, "sites": [["Sr", "2a", 0, 0, 0], ["Zn", "2a", 0, 0, 0.384], ["Zn", "2b", 0, 0.5, 0.747], ["Al", "2b", 0, 0.5, 0.2481], ["Si", "2a", 0, 0, 0.61]]}}, "values": {"formation_energy_eV_per_atom": -0.363, "energy_above_hull_meV_per_atom": 0, "cohesive_energy_eV_per_atom": 2.96, "band_gap_eV": 0.0, "states_at_fermi_level_per_eV_per_atom": 0.22, "unenhanced_sommerfeld_coefficient_mJ_per_K2_per_mol_of_atoms": 0.52, "density_g_per_cm3": 4.65, "volume_Å3_per_atom": 19.55, "magnetic_order": "none", "dimensions_of_bonding": 3, "is_polar": true, "nearest_neighbours_Å": {"Zn–Si": 2.5, "Zn–Zn": 2.57, "Al–Si": 2.59, "Sr–Si": 3.22}, "neighbours": {"Sr": "4 Si at 3.22 Å, 8 Zn (4 at 3.24, 2 at 3.44 and 2 at 3.49 Å) and 4 Al (2 at 3.46 and 2 at 3.47 Å)", "Zn1": "1 Si at 2.50 Å, 2 Zn at 2.57 Å, 2 Al at 2.59 Å and 4 Sr at 3.24 Å", "Zn2": "2 Zn at 2.57 Å, 2 Si at 2.61 Å, 4 Al at 2.98 Å and 4 Sr (2 at 3.44 and 2 at 3.49 Å) [distorted cuboctahedron]", "Al": "2 Si at 2.59 Å, 6 Zn (2 at 2.59 and 4 at 2.98 Å) and 4 Sr (2 at 3.46 and 2 at 3.47 Å)", "Si": "3 Zn (1 at 2.50 and 2 at 2.61 Å), 2 Al at 2.59 Å and 4 Sr at 3.22 Å"}, "lowest_mixture_of_other_formulas": [{"formula": "SrZnAl2Si", "space_group": "I4mm", "share_of_atoms": 0.407, "formation_energy_eV_per_atom": -0.348, "structure_is_from": "our own calculations"}, {"formula": "Sr4Zn51", "space_group": "R-3", "share_of_atoms": 0.256, "formation_energy_eV_per_atom": -0.219, "structure_is_from": "the Materials Project"}, {"formula": "SrZnSi", "space_group": "P6_3/mmc", "share_of_atoms": 0.244, "formation_energy_eV_per_atom": -0.519, "structure_is_from": "the Materials Project"}, {"formula": "SrAl2Si2", "space_group": "P-3m1", "share_of_atoms": 0.093, "formation_energy_eV_per_atom": -0.357, "structure_is_from": "the Materials Project"}], "energy_above_that_mixture_meV_per_atom": -5}, "notes_on_the_results": {"notes": ["The relaxed crystal is itself among the listed phases, one from Alexandria.", "No lower state came from starting with parallel spins."]}, "run_times": {"relaxation_and_ground_state": ["The learned potential PET-MAD, first guess at the structure, which DFT may not use (5 atoms): 16 s on 4 vCPUs (AMD EPYC).", "r²SCAN single point, 5 runs (5 atoms): from 5 s (320 k-points, light settings) to 23 s (864 k-points) on 4 vCPUs, summing to 56 s.", "r²SCAN relaxation (5 atoms, 432 k-points, 8 steps): 23 s on 4 vCPUs (Intel Xeon).", "r²SCAN relaxation (5 atoms, 864 k-points, 4 steps): 6 s on 16 vCPUs (AMD EPYC).", "r²SCAN single point with band energies (5 atoms, 480 k-points, bands at 331 k-points): 12 s on 4 vCPUs (AMD EPYC).", "Together these used 8.7 vCPU-minutes."]}}